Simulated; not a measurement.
{"formula": "LaPrMgPb", "space_group": "F-43m", "property": "pair of antisites", "of": {"defect": "Mg and Pb on each other's sites", "charge": 0}, "method": {"name": "r²SCAN supercell, relaxed in a fixed cell", "program": "our DFT code", "known_error": "It wasn't checked against measurement; in our tests larger cells changed it by up to 0.52 eV, and may change it by more where the two atoms aren't neighbours or leave their sites."}, "notes": ["Two nearby atoms of unlike elements, from among La, Mg, Pb and Pr, were exchanged in a supercell of 48 atoms that repeats every 11.2 Å, and all atoms were relaxed in the fixed cell.", "The values leave out spin–orbit coupling.", "The remaining notes are on the crystal's structure and ground state.", "Pr is calculated as trivalent, with its 4f electrons held in the core, so their moment and levels are left out. Its PAW file is pslibrary's, regenerated with an added f projector that was set by agreement with VASP.", "The ground state's values with spin–orbit coupling are our DFT code's without it, plus the changes that VASP finds in r²SCAN, since our DFT code can't add it with our PAW files that hold 4f electrons in the core."], "caution": "Some of these results are doubtful; see the notes after them.", "values": {"energy_to_exchange_two_nearby_atoms_eV": -0.26}, "structure": {"cell": {"a": 7.9}, "sites": [["La", "4a", 0, 0, 0], ["Pr", "4b", 0.5, 0.5, 0.5], ["Mg", "4c", 0.25, 0.25, 0.25], ["Pb", "4d", 0.75, 0.75, 0.75]], "relaxed_in": "r²SCAN", "starting_structure": "a calculated one from the Alexandria database"}, "ground_state": {"method": "r²SCAN", "program": "our DFT code", "energy_above_hull_meV_per_atom": 110, "magnetic_order_without_4f_moments": "none"}, "notes_on_the_results": {"notes": ["The cheapest pair is Mg–Pb (3.95 Å), whose exchange takes −0.26 eV. Since that is below zero, the crystal is lower with some atoms exchanged than in this order.", "The mean distance to the atoms that were nearest to each site goes from 3.42 to 3.37 Å with Pb on Mg's site (4 La and 4 Pr) and from 3.42 to 3.44 Å with Mg on Pb's site (4 La and 4 Pr).", "A learned potential (PET-OMat) gave DFT its first guesses, and found no other low minimum by pushing the atoms around this pair, leaving aside any in which it goes back. Also relaxed: La–Pr (3.95 Å), 0.25 eV higher; Mg–Pr (3.42 Å), 1.04 eV higher. That comparison is only on the relaxation's coarser k-points. Further pairs were relaxed only with that potential, which puts La–Mg (3.42 Å), Pb–Pr (3.42 Å) and La–Pb (3.42 Å) higher, though it can misrank them."]}, "run_times": {"this_property": ["The learned potential PET-OMat, relaxations of a supercell with an antisite pair (48 atoms, 6 defect positions): 21 s on 16 vCPUs (Intel Xeon).", "Our DFT code, r²SCAN relaxation in a fixed cell, 4 runs (48 atoms, 18 k-points): from 94 s to 2.0 min (both of those: 4 steps) on 16 vCPUs (Intel Xeon), summing to 6.8 min.", "Our DFT code, r²SCAN single point, 2 runs: 40 s (4 atoms, 1,620 k-points) and 5.5 min (48 atoms, 135 k-points) on 16 vCPUs (Intel Xeon).", "Our DFT code, r²SCAN single point (4 atoms, 216 k-points): 35 s on 4 vCPUs (Intel Xeon).", "Together these used 3.6 vCPU-hours.", "Its runs, timed or not, include those on the perfect crystal."]}}